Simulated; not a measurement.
{"formula": "TiNi2Ru", "space_group": "P4/mmm", "property": "relaxed structure and formation energy", "method": {"name": "r²SCAN", "program": "dft", "known_error": "On magnetic metals in our tests, it missed measured formation enthalpies by 0.08 eV per atom and volumes by 2% on average. Its competing phases and elements may have used any of our builds. Put on one zero, their energies agreed within 0.13 meV per atom in nine of ten, but about one magnetic run in fifty ended in another state."}, "notes": ["A learned potential took the relaxation's first steps, and DFT finished it. No distortion of lower symmetry was looked for, except any that an order of spins or orbitals brings, so the crystal may be unstable against one.", "The hull is built from a list of measured and predicted phases of these elements, in the same method. Most of those were relaxed by a learned potential and then loosely by DFT, which in a few left the potential's cell as it was.", "In our tests the cohesive energies of 22 transition metals missed by 0.4 eV per atom on average, and a compound carries its elements' errors in proportion.", "The states at the Fermi level are averaged over about 0.1 eV.", "The formation energy is relative to ω-Ti (lower in r²SCAN than its usual form), ferromagnetic fcc Ni and hcp Ru.", "Our list of phases has no other structure of this formula, so none was compared.", "The calculation leaves out spin–orbit coupling, which is strong on Ru, and can change or remove the moments, and with them the order and any gap.", "r²SCAN can give a metal moments that are too large, or that the real one lacks, and can choose the wrong order."], "values": {"formation_energy_eV_per_atom": -0.38, "energy_above_hull_meV_per_atom": 70, "cohesive_energy_eV_per_atom": 5.45, "band_gap_eV": 0.0, "states_at_fermi_level_per_eV_per_atom": 0.66, "unenhanced_sommerfeld_coefficient_mJ_per_K2_per_mol_of_atoms": 1.55, "density_g_per_cm3": 8.94, "volume_Å3_per_atom": 12.37, "magnetic_order": "ferromagnetic", "kind_of_order_is_decided_in_this_method": true, "net_moment_μB_per_formula_unit": 1.25, "dimensions_of_bonding": 3, "is_polar": false, "nearest_neighbours_Å": {"Ni–Ni": 2.56, "Ti–Ru": 2.56}, "neighbours": {"Ti": "4 Ru at 2.56 Å and 8 Ni at 2.62 Å [cuboctahedron]", "Ni": "4 Ni at 2.56 Å, 4 Ti at 2.62 Å and 4 Ru at 2.62 Å [cuboctahedron]", "Ru": "4 Ti at 2.56 Å and 8 Ni at 2.62 Å [cuboctahedron]"}, "shortest_distances_of_other_pairs_Å": {"Ti–Ti": 3.61, "Ru–Ru": 3.61}, "lowest_mixture_of_other_formulas": [{"formula": "TiNi3", "space_group": "P6_3/mmc", "share_of_atoms": 0.667, "formation_energy_eV_per_atom": -0.465, "structure_is_from": "the Materials Project"}, {"formula": "TiRu", "space_group": "Pm-3m", "share_of_atoms": 0.167, "formation_energy_eV_per_atom": -0.839, "structure_is_from": "the Materials Project"}, {"formula": "Ru", "share_of_atoms": 0.167}], "energy_above_that_mixture_meV_per_atom": 70}, "structure": {"cell": {"a": 3.614, "c": 3.788}, "sites": [["Ti", "1a", 0, 0, 0], ["Ni", "2e", 0, 0.5, 0.5], ["Ru", "1c", 0.5, 0.5, 0]], "relaxed_in": "r²SCAN", "before_relaxation": {"source": "a calculated one from the Alexandria database", "space_group": "P4/mmm", "cell": {"a": 3.664, "c": 3.774}, "sites": [["Ti", "1a", 0, 0, 0], ["Ni", "2e", 0, 0.5, 0.5], ["Ru", "1c", 0.5, 0.5, 0]]}}, "run_times": {"relaxation_and_ground_state": ["The learned potential PET-OMat, first guess at the structure, which DFT may not use (4 atoms): 11 s on 4 vCPUs (AMD EPYC).", "r²SCAN single point, 12 runs: from 4 s (4 atoms, 600 k-points, light settings) to 54 s (8 atoms, 300 k-points, spin-polarised, light settings) on 4 vCPUs, summing to 3.6 min.", "r²SCAN single point (16 atoms, 256 k-points, spin-polarised, light settings): 25 s on 16 vCPUs (Intel Xeon).", "r²SCAN relaxation, 3 runs (4 atoms, 700 k-points): from 26 s (7 steps) to 47 s (spin-polarised, 5 steps) on 4 vCPUs (Intel Xeon), summing to 1.9 min.", "r²SCAN relaxation, 2 runs (4 atoms, 4,056 k-points): 6 s (5 steps) and 12 s (spin-polarised, 4 steps) on 16 vCPUs (AMD EPYC).", "r²SCAN single point (8 atoms, 300 k-points, spin-polarised, light settings): 37 s on 4 vCPUs (AMD EPYC).", "r²SCAN single point with band energies (4 atoms, 4,056 k-points, bands at 370 k-points, spin-polarised): 8 s on 16 vCPUs (AMD EPYC).", "Together these used 39 vCPU-minutes."]}}